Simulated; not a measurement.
{"formula": "Ag2GaAlTe4", "space_group": "I-4", "property": "surface energy and band edges", "of": {"face": "(0 0 1)", "terminations": ["half a plane of AgGa, with 2 Te at 1.51 Å beneath it as cut", "half a plane of AgGa, with 2 Te at 1.51 Å beneath it as cut"]}, "method": {"name": "r²SCAN+rVV10 on a slab, with HSE06 for the band edges that are marked so", "program": "dft", "known_error": "In our tests on ten faces, ionisation energies were on average 0.4 eV off in HSE06 and 0.8 in r²SCAN, and up to 1.1 and 1.7 too low (MgO), and seven faces' affinities 0.3 and 0.4 eV off on average, and up to 0.9 and 1.2; the surface energy is untested."}, "notes": ["The band edges are the crystal's own, and leave out the face's states in the gap, which either side may hold.", "The cut leaves half of one plane on each side, and a face that ends in a whole plane can have very different values.", "The cut breaks 5.0 Ag–Te (2.78 Å) and 5.0 Ga–Te (2.63 Å) bonds per nm², for the two new faces together.", "The slab's two sides end in the same planes, but their atoms may lie differently, so its energy and stress are their means, and any pair of numbers has one for each.", "The slab is bare and stoichiometric. A learned potential (PET-OMat) chose its cut and starting positions, from which r²SCAN+rVV10 relaxed it, with its middle held. A reconstruction may have been missed.", "The remaining notes are on the crystal's structure and ground state.", "r²SCAN+rVV10 puts Cu's and Ag's filled d levels too high, so such a compound's gap is typically 0.6 to 1.1 eV too narrow, and can close.", "With spin–orbit coupling a gap in r²SCAN+rVV10 is usually too narrow, so it needn't be nearer the real one than the gap without."], "caution": "Some of these results are doubtful; see the notes after them.", "values": {"mean_surface_energy_J_per_m2": 0.58, "ionisation_energy_eV": [5.18, 5.38], "electron_affinity_eV": [3.99, 4.18], "ionisation_energy_hse06_eV": [5.42, 5.6], "electron_affinity_hse06_eV": [3.77, 3.96], "empty_surface_states_below_conduction_bottom_eV": 0.78, "mean_tensile_surface_stress_averaged_over_directions_N_per_m": 0.7, "outer_atoms_move_out_from_slab_middle_A": [{"Ag": -1.54, "Ga": -0.94}, {"Ag": -1.42, "Ga": -1.63}]}, "structure": {"cell": {"a": 6.339, "c": 12.021}, "sites": [["Ag", "2a", 0, 0, 0], ["Ag", "2c", 0, 0.5, 0.25], ["Ga", "2b", 0, 0, 0.5], ["Al", "2d", 0, 0.5, 0.75], ["Te", "8g", 0.2305, 0.25, 0.6254]], "relaxed_in": "r²SCAN+rVV10", "starting_structure": "a calculated one from the Open Quantum Materials Database", "slab": {"atoms": 64, "thickness_A": 24.0, "surface_cell": {"a": 8.96, "b": 8.96, "gamma": 90.0}}}, "ground_state": {"method": "r²SCAN+rVV10", "program": "dft", "energy_above_hull_meV_per_atom": 1, "magnetic_order": "none"}, "notes_on_the_results": {"notes": ["Relaxing forms new Ag–Ga bonds of 2.65 Å.", "It moves Ga atoms by up to 2.3 Å, so the values are of a face that has rearranged, and may no longer end as it was cut.", "The values leave out spin–orbit coupling, which takes the crystal's gap from 1.19 to 1.02 eV, and can move both band edges.", "Another cut of this face, which the learned potential puts about as low or lower, wasn't calculated to the end or failed a check."]}, "run_times": {"this_property": ["The learned potential PET-OMat, first guess at the structure, which DFT may not use (8 atoms): 8 s on 4 vCPUs (Intel Xeon).", "The learned potential PET-OMat, screening and relaxations of candidate slabs, 3 runs (at most 128 atoms): from 70 s (1 face) to 5.8 min (14 faces) on 16 vCPUs, summing to 8.5 min.", "r²SCAN+rVV10 single point, 19 runs: from 21 s (24 atoms, 9 k-points, cell with vacuum) to 3.1 min (64 atoms, 49 k-points, cell with vacuum) on 16 vCPUs (AMD EPYC), summing to 17 min.", "r²SCAN+rVV10 single point, 7 runs: from 10 s (8 atoms, 4×4×4 k-mesh) to 30 s (16 atoms, 36 k-points) on 4 vCPUs (AMD EPYC), summing to 2.2 min.", "r²SCAN+rVV10 relaxation in a fixed cell, 8 runs (cell with vacuum): from 28 s (24 atoms, 9 k-points, 4 steps) to 3.6 min (64 atoms, 9 k-points, 9 steps) on 16 vCPUs (AMD EPYC), summing to 8.7 min.", "r²SCAN+rVV10 single point with band energies, 4 runs (bands at 20 k-points, cell with vacuum): from 53 s (32 atoms, 12 k-points) to 4.3 min (64 atoms, 16 k-points) on 16 vCPUs (AMD EPYC), summing to 7.7 min.", "r²SCAN+rVV10 single point with band energies, 2 runs (8 atoms, bands at 1 k-point): 9 s (32 k-points) and 10 s (75 k-points) on 4 vCPUs (AMD EPYC).", "HSE06 single point with band energies (8 atoms, 75 k-points, bands at 4 k-points): 31 s on 16 vCPUs (AMD EPYC).", "HSE06 single point, 3 runs (24 atoms, 4 k-points, cell with vacuum): 6.2 to 13 min each on 16 vCPUs (AMD EPYC), summing to 29 min.", "HSE06 single point (48 atoms, 4 k-points, cell with vacuum): 39 min on 32 vCPUs (AMD EPYC).", "Together these used 40 vCPU-hours.", "These runs were for 5 cuts of its faces together."]}}